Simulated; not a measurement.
{"formula": "BaSrRu2O8", "space_group": "R-3", "property": "lattice thermal conductivity", "of": {"temperature_K": 300}, "method": {"name": "harmonic phonons by finite displacements in r²SCAN", "program": "Our DFT code for the forces and phonopy 4.13 for the interpolation, with our own scripts for the force constants and sums", "known_error": "In our tests of r²SCAN, 11 of 136 crystals with a measured structure had an imaginary mode, and in 7 crystals whose lowest mode was at 20i to 73i cm⁻¹, VASP's lay within 9 cm⁻¹ of it."}, "notes": ["Wavevectors q are in the reciprocal axes of the conventional cell.", "The remaining notes are on the crystal's structure and ground state.", "r²SCAN can choose the wrong magnetic order, or give one to a crystal that really has none."], "caution": "The crystal's structure or ground state is in some doubt; see the notes after the results.", "values": {"conductivity_W_per_m_K": null}, "structure": {"cell": {"a": 5.5, "c": 22.365}, "sites": [["Ba", "3a", 0, 0, 0], ["Sr", "3b", 0, 0, 0.5], ["Ru", "6c", 0, 0, 0.2523], ["O", "6c", 0, 0, 0.3314], ["O", "18f", 0.0036, 0.3801, 0.4354]], "relaxed_in": "r²SCAN", "starting_structure": "a calculated one from the Alexandria database"}, "ground_state": {"method": "r²SCAN", "program": "our DFT code", "energy_above_hull_meV_per_atom": 78, "magnetic_order": "antiferromagnetic"}, "notes_on_the_results": {"notes": ["No conductivity was calculated, since the Boltzmann equation needs every phonon to be real.", "There are imaginary modes at 1 of the 4 wavevectors that were calculated. The lowest calculated mode is 34i cm⁻¹ at q = (0, 1/2, 1). It has 29% of its kinetic energy on Ru, 28% on Ba, 27% on Sr and 15% on O. Sr moves furthest. So the crystal would distort at 0 K, unless zero-point motion prevents it. Heat can make such a structure stable, which harmonic phonons can't show.", "The remaining notes are on the crystal's structure and ground state.", "Without a U, the gap in r²SCAN of a compound with moments on an open d shell can be several times too narrow.", "The ground state leaves out spin–orbit coupling, which is strong on Ru, and can change or remove the moments, and with them the order and any gap."]}, "run_times": {"this_property": ["Our DFT code, r²SCAN single point, 60 runs (spin-polarised): from 20 s (24 atoms, 100 k-points) to 2.4 min (48 atoms, 50 k-points) on 16 vCPUs, summing to 76 min.", "Our DFT code, PBEsol+U single point, 4 runs (24 atoms, spin-polarised): from 5 s (16 k-points, light settings) to 11 s (49 k-points) on 4 vCPUs (Intel Xeon), summing to 31 s.", "Our DFT code, PBEsol+U single point (24 atoms, 98 k-points, spin-polarised): 13 s on 16 vCPUs (Intel Xeon).", "Our DFT code, PBEsol+U search for the lowest filling of the orbitals, 2 runs (24 atoms, 16 k-points, spin-polarised, light settings): 5 to 9 s each on 4 vCPUs (Intel Xeon).", "Our DFT code, PBEsol+U relaxation (24 atoms, 49 k-points, spin-polarised, 7 steps): 16 s on 16 vCPUs (Intel Xeon).", "Our DFT code, PBEsol+U single point with band energies, 2 runs (24 atoms, 98 k-points, spin-polarised): 25 s (bands at 55 k-points) and 34 s (bands at 60 k-points) on 16 vCPUs (Intel Xeon).", "Our DFT code, PBEsol+U DFPT permittivity and Born charges with their ground state (24 atoms, 98 k-points, further k-points of its own for the field's response, spin-polarised): 2.1 min on 16 vCPUs (Intel Xeon).", "phonopy, phonon spectrum and thermal properties from given force constants (12 atoms): 14 s on 4 vCPUs (Intel Xeon).", "phonopy, phonon density of states from given force constants (12 atoms): 6 s on 4 vCPUs (Intel Xeon).", "Together these used 21 vCPU-hours."]}}